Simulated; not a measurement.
{"formula": "Zn2AlTe4", "space_group": "P-42m", "property": "optical response and colour of a metal", "method": {"name": "r²SCAN+rVV10", "program": "dft", "known_error": "In our tests on 21 metals, its reflectance near 633 nm missed the measured one by 4 percentage points in the median, but by 19 to 28 in copper, TiN and AuAl₂, and in an earlier test by 38 in VN."}, "notes": ["The spectrum is that of independent particles, without local fields or spin–orbit coupling. The free electrons' damping isn't calculated, but taken as 0.1 eV. The transitions between bands are smeared by 0.1 eV, and their lifetimes, which would smooth peaks and dips, are left out.", "A reflectance is a flat surface's at normal incidence, and the colour is that of its mirror reflection in daylight. They and ε are means over polarisations. The film is free-standing and has that mean ε, and the sunlight is AM1.5G. The sphere is far smaller than the wavelength, and a value for a range is a mean over photon energy. The dip is the lowest clear local minimum from 390 to 750 nm, and its place is only rough.", "The lowest plasmon is taken as the first energy at which ε₁ rises through zero with an ε₂ under 2, or under 5 if that zero is sharp. The strongest peak of energy loss can lie far higher."], "structure": {"cell": {"a": 6.03, "c": 5.709}, "sites": [["Zn", "2e", 0.5, 0, 0], ["Al", "1b", 0.5, 0.5, 0.5], ["Te", "4n", 0.2354, 0.2354, 0.2682]], "relaxed_in": "r²SCAN+rVV10", "starting_structure": "a calculated one from the Alexandria database"}, "values": {"unscreened_plasma_energy_of_free_electrons_eV": 2.74, "least_unscreened_plasma_energy_over_polarisations_eV": 2.53, "polarisation_of_plasmon_and_onset": "along c", "lowest_plasmon_eV": 1.52, "interband_onset_eV": null, "width_of_clear_window_above_plasmon_eV": 0.0, "reflectance_percent": {"450 nm": 23, "550 nm": 17, "633 nm": 12, "650 nm": 11}, "permittivity_at_633_nm": {"ε1": 4.2, "ε2": 0.52}, "dip_in_reflectance": {"wavelength_nm": 750, "reflectance_percent": 8}, "interband_ε2": {"0.5 eV": 14, "0.75 eV": 6.4, "1 eV": 3.7, "1.25 eV": 2.5, "1.5 eV": 1.5, "2 eV": 0.38, "3 eV": 0.93, "5 eV": 13}, "colour_CIELAB": {"L*": 48, "a*": -2, "b*": -13, "C*": 13}, "sunlight_absorbed_by_an_opaque_piece_percent": 72, "daylight_through_a_10_nm_film_percent": 89, "width_of_hyperbolic_range_eV": 0.0, "absorption_of_a_small_sphere_in_water_um2_per_um3": {"400 to 700 nm": 1.6, "700 to 1350 nm": 17}, "mean_interband_ε2_from_800_to_2500_nm": 4.7}, "ground_state": {"method": "r²SCAN+rVV10", "program": "dft", "energy_above_hull_meV_per_atom": 102, "magnetic_order": "none"}, "notes_on_the_results": {"notes": ["The free electrons' plasma energy is 2.74 eV (2.5 across c and 3.1 along c). The plasmon is given for light polarised along c, where the crystal conducts best. With the transitions between bands, the lowest plasmon lies at 1.52 eV, where that polarisation's ε₁ rises through zero and ε₂, with the free electrons' part, is 1.8. By axis, the lowest plasmons are: none under 8 eV (a zero at 1.26 eV is too damped) across c and 1.52 eV along c.", "Up to 8 eV, the mean ε₂ of the transitions between bands has a local peak of 18 at 4.5 eV. For light polarised along c, the ε₂ of the transitions between bands is already over 1 at 0.3 eV, the lowest energy that is looked at, so no onset is given. But it falls under 1 higher up. Counting only energies below 5 eV, it stays there longest from 1.66 eV, and that stretch ends at 2.83 eV. It is over 1 at the plasmon, so no clear window, in which it would stay under 1, opens there.", "At 633 nm, depending on the polarisation, it reflects 13% across c and 9% along c, a contrast of 5 points by the unrounded values.", "Between 0.5 and 5 eV, a small sphere of it in water absorbs with its most prominent peak at 1.07 eV, where its cross-section for each volume is 27 μm² per μm³ and ε is −2.3 + 3.4i for the polarisation that absorbs most. By 5 eV that cross-section has risen further, to 37. The sphere's plasmon needs ε₁ near −3.5 and a small ε₂.", "From 5.60 eV to 6.00 eV, ε₁ is negative for one polarisation and positive for another, and that is the widest of several such stretches. But to count as hyperbolic it has to be larger in size than ε₂ in both, and no such range is 0.05 eV wide. Within that stretch it comes nearest at 5.76 eV, where ε is −1.7 + 9.2i across c and 0.41 + 8.3i along c."]}, "run_times": {"this_property": ["r²SCAN+rVV10 single point with independent-particle optics (7 atoms, 288 k-points, 103 bands, k·p interpolation between the k-points): 65 s on 4 vCPUs (AMD EPYC)."]}}